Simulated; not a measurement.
{"formula": "RbOsO3", "space_group": "P6_3/mmc", "property": "refractive index and optical absorption", "method": {"name": "r²SCAN by independent particles, moved to HSE06's gap, without excitons, local fields, phonons or spin–orbit coupling", "program": "dft", "known_error": "We have no test on magnets, and in our tests on 54 other crystals with direct gaps over 1.2 eV, it missed the refractive index measured below the gap by 3% on average."}, "notes": ["Spin–orbit coupling, which is left out, may change the gap and this spectrum.", "The onsets share the error of HSE06's gap. In our one test on a magnet of a 4d or 5d metal HSE06's gap was about 2 eV wider than the measured one, and in 44 magnetic insulators of 3d metals it missed by 0.7 eV on average.", "The remaining notes are on the crystal's structure and ground state.", "With spin–orbit coupling a gap in r²SCAN is usually too narrow, so it needn't be nearer the real one than the gap without.", "The magnetic orders were compared without spin–orbit coupling, which is strong on Os, and can change which is lowest.", "r²SCAN can choose the wrong magnetic order, or give one to a crystal that really has none."], "caution": "Some of these results are doubtful; see the notes after them.", "values": {"refractive_index_at_long_wavelengths": 2.4, "electronic_permittivity": 6.23, "refractive_index_at_589_nm": 3.28, "refractive_index_at_589_nm_by_polarisation": {"across c": 2.02, "along c": 5.8}, "birefringence_at_long_wavelengths": 1.451, "birefringence_at_589_nm": 3.791, "abbe_number": null, "onset_of_direct_absorption_at_1_per_μm_eV": 2.19, "onset_above_band_gap_eV": 0.08, "onset_of_direct_absorption_at_10_per_μm_eV": 2.22, "direct_absorption_at_589_nm_per_μm": 0, "efficiency_of_an_ideal_solar_cell_0.5_μm_thick_by_direct_absorption_percent": 17.9}, "structure": {"cell": {"a": 6.118, "c": 5.154}, "sites": [["Rb", "2c", "1/3", "2/3", 0.25], ["Os", "2a", 0, 0, 0], ["O", "6h", 0.8596, 0.7192, 0.25]], "relaxed_in": "r²SCAN", "starting_structure": "a calculated one from the Alexandria database"}, "ground_state": {"method": "r²SCAN", "program": "dft", "energy_above_hull_meV_per_atom": 28, "magnetic_order": "antiferromagnetic"}, "notes_on_the_results": {"notes": ["Every transition is moved up by 1.19 eV, which makes the least direct gap 2.19 eV, as in HSE06. The band gap in HSE06 is 2.11 eV, and without phonons nothing is absorbed between the two.", "The transition across r²SCAN's least direct gap is weak: its Kane energy 2|p|²/m is 0.72 eV, as a mean over polarisations (0.03 across c and 2.1 along c). Several states lie at each end, and the Kane energy is summed over those at one end. The first transition at that point whose mean Kane energy is 1 eV or more lies 0.28 eV higher. But absorption is strong just above that gap, so the transition across the least direct gap doesn't describe the edge.", "Some polarisation reaches 1 per μm at 2.19 eV, and at 2.37 eV all of them do, a spread of 0.17 eV. By axis, it is first reached at 2.24 eV across c and 2.19 eV along c.", "Up to 9 eV, the mean ε₂, smoothed by 0.1 eV, has 5 peaks, of which the lowest in energy and the most prominent are 16 at 2.5 eV, 4.6 at 4.9 eV, 3.7 at 7.6 eV and 7.9 at 8.7 eV.", "The mean index rises by 0.1930 from 656 to 486 nm, for an Abbe number of 11.9, which doesn't count, since the crystal absorbs at or near those wavelengths.", "The mean indices, the absorption, its onsets and the efficiency are from n and k averaged over the three principal polarisations, whose permittivities are the eigenvalues of the complex tensor. The electronic permittivity is the mean of those eigenvalues in the static limit, and so needn't be the mean index squared. At 589 nm the three polarisations have indices of 2.01, 2.04 and 5.80. The calculated state has less symmetry than the space group, so the principal polarisations aren't those that the space group singles out, and this spectrum is that of one domain. A figure across c is from ε averaged over that plane.", "Sunlight (AM1.5G) offers 12.3 mA/cm² above the band gap of 2.11 eV, of which a film 500 nm thick on a mirror, with no reflection at its front, absorbs 10.7 by direct transitions. With only the radiative loss of a perfect absorber with that gap, a film's efficiency would be 17.9%. That is as uncertain as the absorption near the edge.", "The shift exceeds the gap that it corrects, so the strength of the absorption near the edge is uncertain. Where that absorption is strong, the index is uncertain too, even at long wavelengths. In a magnet one shift for all transitions is crude, and those within an ion's own shell, which colour many such crystals, are missing. If p, d or f levels of Os form a band edge, spin–orbit coupling mixes them, which can brighten a weak or forbidden transition, though not one that parity forbids, and can shrink the spread between polarisations.", "The order of its spins splits polarisations that the given structure makes alike, so the spread of the onsets is unsure, and the birefringence may owe something to that order.", "The remaining notes are on the crystal's structure and ground state.", "Without a U, the gap in r²SCAN of a compound with moments on an open d shell can be several times too narrow."]}, "run_times": {"this_property": ["HSE06 single point with band energies (20 atoms, 24 k-points, bands at 3 k-points, spin-polarised): 41 s on 16 vCPUs (Intel Xeon).", "r²SCAN single point with independent-particle optics (20 atoms, 120 k-points, 60-point k-mesh for the optics, 174 bands, k·p interpolation between the k-points, spin-polarised): 72 s on 16 vCPUs (Intel Xeon).", "r²SCAN single point with independent-particle optics (20 atoms, 120 k-points, 1 k-point for the optics, 47 empty bands, spin-polarised): 27 s on 16 vCPUs (Intel Xeon).", "Together these used 37 vCPU-minutes."]}}